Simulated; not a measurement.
{"formula": "Rb3Na(CO3)2", "space_group": "P-3m1", "property": "effective masses", "method": {"name": "r²SCAN without spin–orbit coupling or phonons, as the bare bands' conductivity masses, averaged over each edge's carriers at 300 K", "program": "The DFT code and BoltzTraP2 26.3.1", "known_error": "We have no test on bands as narrow as its holes', whose masses depend strongly on the functional, and whose real carriers often hop as small polarons, while in our tests the electrons' masses of 12 semiconductors were 8% off HSE06's."}, "notes": ["A carrier's mass is the harmonic mean over directions.", "The distance to the next band is the least at one k-point, among the states within 0.1 eV of the edge.", "Values are capped at 50 mₑ. A heavier mass is only rough, and the interpolation's noise can make it far too light.", "The remaining notes are on the crystal's structure and ground state.", "The gap in r²SCAN is typically 20 to 30% too narrow, by our tests."], "values": {"electron_mass_mₑ": 0.58, "electron_masses_by_direction_mₑ": {"in the ab plane": 0.67, "along c": 0.46}, "electron_density_of_states_mass_mₑ": 0.58, "effective_density_of_conduction_states_at_300_K_per_cm3": 1.1e+19, "conduction_bottom_at": "Γ", "distance_to_the_next_conduction_band_eV": 1.44, "hole_mass_mₑ": 4.4, "hole_masses_by_direction_mₑ": {"in the ab plane": 3.0, "along c": "over 50"}, "hole_density_of_states_mass_mₑ": 5.7, "effective_density_of_valence_states_at_300_K_per_cm3": 3.4e+20, "valence_top_at": "Γ", "distance_to_the_next_valence_band_eV": 0.06}, "structure": {"cell": {"a": 5.751, "c": 6.892}, "sites": [["Rb", "1a", 0, 0, 0], ["Rb", "2d", "1/3", "2/3", 0.2847], ["Na", "1b", 0, 0, 0.5], ["C", "2d", "1/3", "2/3", 0.7157], ["O", "6i", 0.2035, 0.7965, 0.7143]], "relaxed_in": "r²SCAN", "starting_structure": "a calculated one from the Alexandria database"}, "ground_state": {"method": "r²SCAN", "program": "dft", "energy_above_hull_meV_per_atom": 13, "magnetic_order": "none"}, "notes_on_the_results": {"notes": ["Holes, whose edge lies at Γ: 2.98 mₑ in the ab plane and 120 along c, with a harmonic mean of 4.41. Their density-of-states mass, with all bands and valleys, is 5.73 mₑ. At the edge's own wavevector, the next band lies 0.11 eV lower. Among the states within 0.1 eV of the edge, that vertical distance falls to about 0.06 eV."]}, "run_times": {"this_property": ["r²SCAN single point with band energies, 2 runs (12 atoms, 4×4×4 k-mesh): 7 s (bands at 38 k-points) and 8 s (bands at 62 k-points) on 4 vCPUs (Intel Xeon).", "r²SCAN single point with band energies, 3 runs (12 atoms, 4×4×4 k-mesh): from 9 s (bands at 99 k-points) to 17 s (bands at 320 k-points) on 16 vCPUs (Intel Xeon), summing to 38 s.", "BoltzTraP2, band interpolation and Boltzmann transport (12 atoms, 3 bands, 171 irreducible k-points): 4 s on 4 vCPUs (Intel Xeon).", "Together these used 11 vCPU-minutes."]}}